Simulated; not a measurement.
{"formula": "BaBi2Se4", "space_group": "Cmcm", "property": "lattice thermal conductivity", "of": {"temperature_K": 300}, "method": {"name": "harmonic phonons by finite displacements in r²SCAN+rVV10", "program": "Our DFT code for the forces and phonopy 4.13 for the interpolation, with our own scripts for the force constants and sums", "known_error": "In our tests of r²SCAN, 11 of 136 crystals with a measured structure had an imaginary mode, and in 7 crystals whose lowest mode was at 20i to 73i cm⁻¹, VASP's lay within 9 cm⁻¹ of it."}, "notes": ["The vibrations are calculated without spin–orbit coupling, which can shift them with such heavy atoms.", "The remaining notes are on the crystal's structure and ground state.", "The ground state's two gaps alone don't show whether spin–orbit coupling has inverted the bands.", "Without spin–orbit coupling, the gap in r²SCAN+rVV10 of a compound of Pb, Bi or Po can be far wider than the real one, as it is in PbTe and Bi₂Te₃.", "With spin–orbit coupling a gap in r²SCAN+rVV10 is usually too narrow, unless the bands are inverted, so it needn't be nearer the real one than the gap without."], "caution": "Some of these results are doubtful; see the notes after them.", "values": {"conductivity_W_per_m_K": null}, "structure": {"cell": {"a": 4.261, "b": 13.914, "c": 14.407}, "sites": [["Ba", "4c", 0, 0.1114, 0.25], ["Bi", "8f", 0, 0.3655, 0.0689], ["Se", "4a", 0, 0, 0], ["Se", "4c", 0, 0.4427, 0.25], ["Se", "8f", 0, 0.2687, 0.6146]], "relaxed_in": "r²SCAN+rVV10", "starting_structure": "a calculated one from the Alexandria database"}, "ground_state": {"method": "r²SCAN+rVV10", "program": "our DFT code", "energy_above_hull_meV_per_atom": 39, "magnetic_order": "none"}, "notes_on_the_results": {"notes": ["No conductivity was calculated, since the Boltzmann equation needs every phonon to be real.", "There are imaginary modes at 5 of the 6 wavevectors that were calculated. The lowest calculated mode is 20i cm⁻¹ at Γ. It has 55% of its kinetic energy on Se, 27% on Bi and 18% on Ba. Se moves furthest. So the crystal would probably distort at 0 K, unless zero-point motion prevents it. Heat can make such a structure stable, which harmonic phonons can't show.", "The remaining notes are on the crystal's structure and ground state.", "The crystal lies 39 meV per atom above another structure of this formula, one built by analogy with a form of BaBi₂S₄, in space group P-6."]}, "run_times": {"this_property": ["Our DFT code, r²SCAN+rVV10 single point, 63 runs: from 24 s (14 atoms, 128 k-points) to 2.5 min (28 atoms, 64 k-points) on 16 vCPUs (AMD EPYC), summing to 85 min.", "Our DFT code, r²SCAN DFPT permittivity and Born charges with their ground state (14 atoms, 80 k-points, 540-point k-mesh for the density and further k-points of its own for the field's response): 3.6 min on 16 vCPUs (AMD EPYC).", "phonopy, phonon spectrum and thermal properties from given force constants (14 atoms): 4 s on 4 vCPUs (AMD EPYC).", "phonopy, phonon density of states from given force constants (14 atoms): 2 s on 4 vCPUs (AMD EPYC).", "Together these used 24 vCPU-hours."]}}